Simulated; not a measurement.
{"formula": "In3AsO7", "space_group": "C222_1", "property": "dielectric response", "method": {"name": "r²SCAN perturbation theory, at 0 K", "program": "dft", "known_error": "In our tests against measurements, in r²SCAN, electronic permittivities of main-group and closed-shell compounds were typically 4% too high (65 crystals), and static ones from 20 to 40 were 16% off (20, mostly measured at room temperature)."}, "notes": ["The indices and the reflectance, at normal incidence, hold well below the gap and above the vibrations, and the polarisability is by Clausius and Mossotti's relation. A single permittivity is a mean over directions, and the single index and the reflectance follow from the mean electronic permittivity. The principal indices are listed lowest first, and the birefringence is their spread.", "Tensors have x along a and y in the plane of a and b, and a Born tensor is that of the atom at its site's listed position, with a row for each direction of the field. An element's sites are numbered in the structure's order.", "The listed frequencies are harmonic, at Γ and transverse, with each degenerate set given once. Stability away from Γ wasn't calculated.", "The remaining notes are on the crystal's structure and ground state.", "The gap of an oxide of Zn, Cd, In or tetravalent Sn in r²SCAN is often half the real one."], "caution": "Some of these results are doubtful; see the notes after them.", "structure": {"cell": {"a": 7.125, "b": 9.996, "c": 7.019}, "sites": [["In", "4a", 0.0196, 0, 0], ["In", "8c", 0.2379, 0.2652, 0.7522], ["As", "4a", 0.5015, 0, 0], ["O", "4b", 0, 0.1286, 0.25], ["O", "4b", 0, 0.5493, 0.25], ["O", "4b", 0, 0.86, 0.25], ["O", "8c", 0.1825, 0.3738, 0.0256], ["O", "8c", 0.1903, 0.3768, 0.4775]], "relaxed_in": "r²SCAN", "starting_structure": "a calculated one from the Alexandria database"}, "values": {"static_permittivity": 24.8, "electronic_permittivity": 4.41, "ionic_permittivity": 20.4, "refractive_index": 2.1, "principal_refractive_indices": [2.087, 2.097, 2.117], "birefringence": 0.03, "reflectance_below_the_gap": 0.126, "electronic_polarisability_Å3_per_formula_unit": 15.9, "static_permittivity_tensor": [[46.9, 0, 0], [0, 14.9, 0], [0, 0, 12.5]], "electronic_permittivity_tensor": [[4.36, 0, 0], [0, 4.4, 0], [0, 0, 4.48]], "born_charges_e": [{"site": "In1", "mean": 3.55, "tensor": [[3.63, 0, 0], [0, 3.38, -0.19], [0, -0.06, 3.65]]}, {"site": "In2", "mean": 3.46, "tensor": [[3.25, -0.08, -0.07], [0.03, 3.6, -0.02], [-0.02, 0, 3.52]]}, {"site": "As", "mean": 4.9, "tensor": [[4.97, 0, 0], [0, 4.71, 0.23], [0, 0.72, 5.01]]}, {"site": "O1", "mean": -2.16, "tensor": [[-2.28, 0, 0.08], [0, -2.08, 0], [0.07, 0, -2.12]]}, {"site": "O2", "mean": -2.3, "tensor": [[-1.52, 0, -0.02], [0, -1.89, 0], [0.01, 0, -3.48]]}, {"site": "O3", "mean": -2.14, "tensor": [[-2.1, 0, 0.08], [0, -2.22, 0], [0.06, 0, -2.09]]}, {"site": "O4", "mean": -2.18, "tensor": [[-2.24, 0.53, -0.06], [0.54, -2.28, 0.08], [-0.1, 0.1, -2.02]]}, {"site": "O5", "mean": -2.21, "tensor": [[-2.35, 0.45, 0.05], [0.45, -2.27, -0.08], [0.1, -0.1, -1.99]]}], "infrared_active_frequencies_cm-1": [46, 53, 97, 97, 122, 132, 141, 152, 156, 178, 184, 192, 196, 200, 214, 215, 223, 261, 295, 307, 327, 332, 342, 383, 383, 398, 400, 407, 412, 419, 439, 446, 461, 481, 484, 523, 524, 530, 556, 559, 574, 577, 627, 649, 660, 675, 693, 804, 860], "permittivity_that_each_adds": [9.69, 0.0, 0.0, 0.38, 0.02, 0.0, 0.01, 2.19, 0.0, 0.91, 0.1, 0.12, 0.01, 1.2, 0.0, 0.0, 0.21, 0.08, 0.12, 0.04, 0.72, 0.28, 0.01, 0.18, 0.64, 0.81, 0.97, 0.01, 0.72, 0.11, 0.0, 0.01, 0.11, 0.18, 0.03, 0.0, 0.0, 0.01, 0.1, 0.04, 0.05, 0.12, 0.0, 0.0, 0.08, 0.06, 0.0, 0.05, 0.0], "other_optical_frequencies_cm-1": [52, 115, 127, 207, 220, 260, 389, 399, 410, 442, 536, 557, 643, 752], "highest_polar_longitudinal_frequency_cm-1": 860}, "ground_state": {"method": "r²SCAN", "program": "dft", "energy_above_hull_meV_per_atom": 25, "magnetic_order": "none"}, "notes_on_the_results": {"notes": ["Of the 20.4 that the ions add to the mean permittivity, 9.69 comes from the vibration at 46 cm⁻¹ (kinetic energy 90% In) and 2.19 from that at 152 cm⁻¹ (83% In and 16% O). The polar vibrations' mean frequency, weighted by what each adds and taken over inverse squares, is 65 cm⁻¹.", "The lowest optical vibration's kinetic energy is 90% In, and the highest one's 99% O.", "In this method a strain lowers the structure's energy, so it is mechanically unstable, and these values are for it undistorted."]}, "run_times": {"this_property": ["r²SCAN DFPT Γ-point phonons, permittivity and Born charges with their ground state (22 atoms, 60 k-points, further k-points of its own for the field's response): 2.5 min on 16 vCPUs (AMD EPYC).", "r²SCAN DFPT Γ-point phonons with their ground state (22 atoms, 216 k-points): 3.0 min on 16 vCPUs (AMD EPYC).", "Together these used 89 vCPU-minutes."]}}